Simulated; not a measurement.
{"formula": "CaNi2RuO6", "space_group": "R3", "property": "Bader charges", "method": {"name": "r²SCAN+U (U = 2.4 eV on Ni), with Bader's analysis of the density", "program": "our DFT code", "known_error": "In our tests on over 100 crystals, our DFT code's and VASP's mean charges of an element differed by 0.01 e in the median, and by about 0.3 e at most, in perchlorates, where our DFT code's match a calculation with all the electrons."}, "notes": ["Sites are numbered by element in the order of the structure's list, and are given only where an element's atoms differ by 0.05 e or more.", "A range is over the atoms of one site, which the magnetic order or its distortion makes unlike.", "A Bader charge is not an oxidation state: in a salt it's usually smaller, and in an alloy it also counts how the atoms share the space.", "Our own script averages the atoms' charges, and gives any maximum of the density on a bond between two like atoms of a non-metal or metalloid to those atoms.", "The remaining notes are on the crystal's structure and ground state.", "r²SCAN+U can choose the wrong magnetic order, or give one to a crystal that really has none."], "caution": "The crystal's structure or ground state is in some doubt; see the notes after the results.", "values": {"mean_charges_e": {"Ca": 1.6, "Ni": 1.38, "Ru": 2.12, "O": -1.08}, "charges_of_unlike_sites_e": {"Ni1": 1.43, "Ni2": 1.34, "O1": -1.08, "O2": {"from": -1.11, "to": -1.05}}, "mean_basin_volumes_Å3": {"Ca": 11.2, "Ni": 8.5, "Ru": 10.1, "O": 11.8}}, "structure": {"cell": {"a": 5.164, "c": 14.145}, "sites": [["Ca", "3a", 0, 0, 0], ["Ni", "3a", 0, 0, 0.2073], ["Ni", "3a", 0, 0, 0.7217], ["Ru", "3a", 0, 0, 0.5218], ["O", "9b", 0.0046, 0.3258, 0.124], ["O", "9b", 0.0808, 0.7261, 0.2784]], "relaxed_in": "r²SCAN+U (U = 2.4 eV on Ni)", "starting_structure": "a calculated one from the Alexandria database"}, "ground_state": {"method": "r²SCAN+U", "program": "our DFT code", "energy_above_hull_meV_per_atom": 77, "magnetic_order": "antiferromagnetic", "kind_of_order_is_decided_in_this_method": false}, "notes_on_the_results": {"notes": ["The remaining notes are on the crystal's structure and ground state.", "The magnetic order is in doubt, since the runs that ranked the orders may have filled the orbitals differently.", "In its magnetic order, a distortion strains the crystal by up to 1.7% and shifts atoms by up to 0.08 Å, which is averaged out in the structure that is given.", "The crystal has moments on Ru, which has no U, and in our tests on such compounds the gap in r²SCAN+U was typically a third of HSE06's.", "The ground state leaves out spin–orbit coupling, which is strong on Ru, and can change or remove the moments, and with them the order and any gap."]}, "run_times": {"this_property": ["Our DFT code, r²SCAN+U single point with Bader charges (20 atoms, 400 k-points, spin-polarised): 4.9 min on 16 vCPUs (AMD EPYC)."]}}